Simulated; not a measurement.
{"material": "P-3m1 Ca(OH)₂(0001) on Fm-3m Pd(111)", "what": "A dielectric film's permittivity, and the inverse capacitance of its ideal interface, calculated in r²SCAN+rVV10", "check_against_measurements": "The interface capacitance from this method failed its check against measurements, so it is only an ideal, abrupt interface's and shouldn't be taken for a real device's. On six measured capacitors it did worse than guessing, being about 60 m²/F too low for two of amorphous Al₂O₃, for which sapphire stood in, and from 7 too low to 9 too high for the others. The permittivities were far better than guessing, but also missed the bars that were set beforehand: the static one through a few crystals with soft modes, and the electronic one narrowly.", "cell": {"method": "Both lattices are from r²SCAN+rVV10 in VASP, and the electrode is strained to fit the film. This is the pair's smallest fit, whose faces needn't be those that would grow. The learned potential PET-MAD, with D3's dispersion, relaxed 32 placings and chose the endings and how the two lie. r²SCAN+rVV10 in our DFT code then relaxed the stack to 0.01 eV/Å, within any symmetry that it nearly had, and with the electrode's last 3 Å held where that potential left it. The DFT runs have no spin. It wasn't searched for unstable modes, and nothing tests whether the two would react.", "film": {"bulk_lattice_lengths_A": [3.573, 3.573, 4.729], "atoms": 100, "thickness_between_outer_atoms_A": 23.2, "plane_at_the_interface_before_relaxing": "4 H"}, "electrode": {"bulk_lattice_lengths_A": [3.897, 3.897, 3.897], "atoms": 35, "thickness_between_outer_atoms_A": 9.2, "plane_at_the_interface_before_relaxing": "7 Pd", "strain_in_the_plane": "−2.0% and −2.0%"}, "shortest_distance_across": "2.30 Å, from the electrode's Pd to the film's H"}, "definitions": "The permittivity is along the film's normal. For a film of thickness t, 1/C per area is t/(ε ε₀) plus this one interface's inverse capacitance, and a capacitor's other interface adds its own. t counts from where the film would begin if all its atoms had the density of its middle, and each Å by which that plane is moved into the film adds 11.29/ε m²/F. A negative value only means that the film acts thinner than t. The added oxide thickness is the same quantity in Å of SiO₂. The electrode's imperfect screening is included. A small part of that, the Fermi level's rise within its bands, was worked out from its levels outside the program. Here t counts from 1.54 Å above the electrode's highest atom. Our DFT code's own output counts t from the input's dielectric_boundary, midway between the two sides, and lacks that small part, so it prints another value.", "with_relaxed_ions": {"method": "r²SCAN+rVV10, on 4×4 k-points with 0.15 eV of Gaussian smearing. A charged sheet over the film draws in 3×10¹² electrons per cm², and the values come from a straight line through the potential's change in the film. The ions relax in its field, at 0 K, with the film free along its normal and in shear but clamped in its plane. Constant forces cancel those that the first relaxation left.", "program": "Our DFT code (PAW, 500 eV)", "known_error": "The permittivity was a median of 4% from measurements at room temperature, on 39 crystals, but four of the five measured above 30 came out 18 to 110% too high. The inverse capacitance failed its check, and in trials on about 40 stacks a thicker film, a tighter relaxation or an electrode's finer k-mesh moved it by up to 0.8 m²/F, but for one that then fell into another structure.", "warnings": ["Some of these results are doubtful; see the notes after them."], "errors_from_the_lines_bend_and_any_leak_alone": {"permittivity": 0.01, "inverse_capacitance_m2_per_F": 0.08}, "static_permittivity": 4.31, "inverse_interface_capacitance_m2_per_F": -8.8, "added_oxide_thickness_A": -3.0, "notes_on_the_results": {"warnings": ["Relaxing the ions changes the inverse capacitance by 8 m²/F. So large a step can come from a soft shift of the whole film, which depends on this cell's own bonding."]}}, "with_frozen_ions": {"method": "r²SCAN+rVV10, on 4×4 k-points with 0.15 eV of Gaussian smearing. A charged sheet over the film draws in 3×10¹² electrons per cm², and the values come from a straight line through the potential's change in the film. The ions are frozen.", "program": "Our DFT code (PAW, 500 eV)", "known_error": "The permittivity was 5% too high on average, against 36 measured crystals. This inverse capacitance wasn't compared with measurements. A k-mesh twice as fine moved it by up to 0.3 m²/F on ten electrodes. VASP repeated it within 0.5 on five of the six stacks that had a value in both codes.", "errors_from_the_lines_bend_and_any_leak_alone": {"permittivity": 0.001, "inverse_capacitance_m2_per_F": 0.02}, "electronic_permittivity": 2.49, "inverse_interface_capacitance_m2_per_F": -0.4, "added_oxide_thickness_A": -0.2}, "bulk_crystal": {"method": "The dielectric response of the film's bulk crystal in r²SCAN+rVV10, along the film's normal, at 0 K and in a fixed cell", "program": "our DFT code", "known_error": "Against measurements, the electronic value was 5% too high on average (41 crystals). The static one was a median of 5% off (43), but up to 60% too high where a mode is soft, and over three times too high in rutile.", "warnings": ["Some of these results are doubtful; see the notes after them."], "pressure_at_this_lattice_GPa": 0.1, "static_permittivity": 4.34, "electronic_permittivity": 2.49, "notes_on_the_results": {"warnings": ["The static dielectric tensor may be off by 0.2% because a polar mode is soft. Rerun with .accuracy('high') and without any SCF tolerance, then compare the two tensors."]}}, "structure": {"about": "As relaxed above. The first 100 atoms are the film's.", "cell_in_the_plane_A": [[7.145, 0.0], [-3.573, 6.188]], "symbols": "H O Ca O H H O Ca O H H O Ca O H H O Ca O H H O Ca O H H O Ca O H H O Ca O H H O Ca O H H O Ca O H H O Ca O H H O Ca O H H O Ca O H H O Ca O H H O Ca O H H O Ca O H H O Ca O H H O Ca O H H O Ca O H H O Ca O H H O Ca O H Pd Pd Pd Pd Pd Pd Pd Pd Pd Pd Pd Pd Pd Pd Pd Pd Pd Pd Pd Pd Pd Pd Pd Pd Pd Pd Pd Pd Pd Pd Pd Pd Pd Pd Pd", "positions_A": "1.78 1.03 40.23; 1.78 1.03 39.27; -3.57 6.19 38.14; 0.00 2.06 36.99; 0.00 2.06 36.03; 1.78 1.03 35.48; 1.78 1.03 34.51; 0.00 0.00 33.37; 0.00 2.06 32.23; 0.00 2.06 31.27; 1.78 1.03 30.72; 1.78 1.03 29.76; 0.00 0.00 28.61; 0.00 2.06 27.47; 0.00 2.06 26.51; 1.78 1.03 25.96; 1.78 1.03 25.00; 0.00 0.00 23.86; 0.00 2.06 22.72; -0.02 2.06 21.75; 1.87 1.09 21.23; 1.83 1.04 20.26; 0.00 0.00 19.27; -0.01 2.00 17.99; -0.27 1.67 17.11; 0.00 4.12 40.23; 0.00 4.12 39.27; -1.79 3.09 38.14; -1.79 5.15 36.99; -1.79 5.15 36.03; 0.00 4.12 35.48; 0.00 4.12 34.51; -1.79 3.09 33.37; -1.79 5.15 32.23; -1.79 5.15 31.27; 0.00 4.12 30.72; 0.00 4.12 29.76; -1.79 3.09 28.61; -1.79 5.15 27.47; -1.79 5.16 26.51; 0.00 4.12 25.97; 0.00 4.12 25.00; -1.79 3.09 23.86; -1.79 5.15 22.72; -1.78 5.17 21.75; 0.00 4.12 21.14; 0.00 4.12 20.18; -1.80 3.11 19.05; -1.84 5.19 17.99; -1.99 5.58 17.11; 5.36 1.03 40.23; 5.36 1.03 39.27; 0.00 6.19 38.14; 3.57 2.06 36.99; 3.57 2.06 36.03; 5.36 1.03 35.48; 5.36 1.03 34.51; 3.57 0.00 33.37; 3.57 2.06 32.23; 3.57 2.06 31.27; 5.36 1.03 30.72; 5.36 1.03 29.76; 3.57 0.00 28.61; 3.57 2.06 27.47; 3.57 2.06 26.51; 5.36 1.03 25.96; 5.36 1.03 25.00; 3.57 0.00 23.86; 3.57 2.06 22.71; 3.57 2.06 21.75; 5.26 1.07 21.23; 5.32 1.06 20.26; 3.59 0.00 19.05; 3.57 2.06 17.96; 3.57 2.06 16.99; 3.57 4.12 40.23; 3.57 4.12 39.27; 1.78 3.09 38.14; 1.78 5.15 36.99; 1.78 5.15 36.03; 3.57 4.12 35.48; 3.57 4.12 34.51; 1.78 3.09 33.37; 1.78 5.15 32.23; 1.78 5.15 31.27; 3.57 4.12 30.72; 3.57 4.12 29.76; 1.78 3.09 28.61; 1.78 5.15 27.47; 1.79 5.15 26.51; 3.57 4.12 25.96; 3.57 4.12 25.00; 1.78 3.09 23.86; 1.78 5.15 22.72; 1.80 5.14 21.75; 3.58 4.02 21.23; 3.56 4.08 20.26; 1.78 3.07 19.05; 1.84 5.18 17.99; 2.26 5.12 17.11; 4.08 0.59 6.00; 1.02 5.30 8.30; 3.57 2.06 10.58; 4.08 0.59 12.86; 5.11 1.76 15.15; 2.04 2.36 6.00; 2.55 0.88 8.30; 1.53 3.83 10.59; 2.04 2.35 12.86; 3.06 3.54 15.15; -2.04 5.89 6.00; -1.53 4.42 8.30; 1.02 1.18 10.58; -2.04 5.89 12.86; 2.54 0.88 15.15; 0.00 4.12 6.00; 0.51 2.65 8.30; -0.51 5.59 10.59; 0.00 4.12 12.88; 1.01 5.31 15.18; -0.51 1.47 6.00; 3.57 6.19 8.30; -1.02 2.95 10.59; -0.51 1.47 12.86; 0.52 2.65 15.18; 2.55 5.01 6.00; 3.06 3.53 8.30; 5.61 0.29 10.58; 2.55 5.01 12.86; 3.57 6.19 15.15; 4.59 3.24 6.00; 5.10 1.77 8.30; 4.08 4.71 10.58; 4.59 3.24 12.86; -1.53 4.41 15.18"}, "run_times": ["structure search with the learned potential PET-MAD and D3 (135 atoms): 295 s on 16 vCPUs (AMD EPYC).", "r²SCAN+rVV10 relaxation of the stack in our DFT code (135 atoms): 178 s on 16 vCPUs (AMD EPYC).", "r²SCAN+rVV10 gating of the stack with frozen ions in our DFT code (135 atoms): 274 s on 16 vCPUs (AMD EPYC).", "r²SCAN+rVV10 gating of the stack with relaxed ions in our DFT code (135 atoms): 818 s on 16 vCPUs (AMD EPYC).", "r²SCAN+rVV10 dielectric response of the bulk crystal in our DFT code (5 atoms): 19 s on 16 vCPUs (AMD EPYC)."]}